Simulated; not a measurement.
{"formula": "CaZn2Ga4", "space_group": "C2/m", "property": "optical response and colour of a metal", "method": {"name": "r²SCAN", "program": "dft", "known_error": "In our tests on 21 metals, its reflectance near 633 nm missed the measured one by 4 percentage points in the median, but by 19 to 28 in copper, TiN and AuAl₂, and in an earlier test by 38 in VN."}, "notes": ["The spectrum is that of independent particles, without local fields or spin–orbit coupling. The free electrons' damping isn't calculated, but taken as 0.1 eV. The transitions between bands are smeared by 0.1 eV, and their lifetimes, which would smooth peaks and dips, are left out.", "A reflectance is a flat surface's at normal incidence, and the colour is that of its mirror reflection in daylight. They and ε are means over polarisations. The film is free-standing and has that mean ε, and the sunlight is AM1.5G. The sphere is far smaller than the wavelength, and a value for a range is a mean over photon energy.", "The lowest plasmon is taken as the first energy at which ε₁ rises through zero with an ε₂ under 2, or under 5 if that zero is sharp. The strongest peak of energy loss can lie far higher. Over 8 eV ε₁ often grazes zero, so the plasmon can be many eV wide, and another zero could have counted. Its energy hasn't been tested against measurement."], "values": {"unscreened_plasma_energy_of_free_electrons_eV": 5.19, "least_unscreened_plasma_energy_over_polarisations_eV": 3.45, "polarisation_of_plasmon_and_onset": "in the direction in which the crystal conducts best", "lowest_plasmon_eV": 13.3, "interband_onset_eV": null, "reflectance_percent": {"450 nm": 71, "550 nm": 68, "633 nm": 66, "650 nm": 67}, "permittivity_at_633_nm": {"ε1": -6.9, "ε2": 36}, "interband_ε2": {"0.5 eV": 29, "0.75 eV": 40, "1 eV": 47, "1.25 eV": 47, "1.5 eV": 48, "2 eV": 36, "3 eV": 19, "5 eV": 4.5}, "plasmonic_quality_−ε1/ε2_at_633_nm": 0.19, "colour_CIELAB": {"L*": 86, "a*": 1, "b*": -3, "C*": 3}, "sunlight_absorbed_by_an_opaque_piece_percent": 31, "daylight_through_a_10_nm_film_percent": 11, "width_of_hyperbolic_range_eV": 0.0, "absorption_of_a_small_sphere_in_water_um2_per_um3": {"400 to 700 nm": 8.0, "700 to 1350 nm": 2.7}, "mean_interband_ε2_from_800_to_2500_nm": 44}, "structure": {"cell": {"a": 9.643, "b": 6.541, "c": 4.679, "beta": 118.8}, "sites": [["Ca", "2a", 0, 0, 0], ["Zn", "4i", 0.4597, 0, 0.2081], ["Ga", "8j", 0.199, 0.1952, 0.693]], "relaxed_in": "r²SCAN", "starting_structure": "a calculated one from the Alexandria database"}, "ground_state": {"method": "r²SCAN", "program": "dft", "energy_above_hull_meV_per_atom": 90, "magnetic_order": "none"}, "notes_on_the_results": {"notes": ["The free electrons' plasma energy is 5.19 eV (6.9 nearly perpendicular to the bc plane, 4.7 along b and 3.4 at 3° from c). The plasmon is given for light polarised in the direction in which the crystal conducts best. With the transitions between bands, the lowest plasmon lies at 13.30 eV, where that polarisation's ε₁ rises through zero and ε₂, with the free electrons' part, is 0.26.", "Up to 8 eV, the mean ε₂ of the transitions between bands has a local peak of 54 at 1.1 eV. For light polarised in the direction in which the crystal conducts best, the ε₂ of the transitions between bands is already over 1 at 0.3 eV, the lowest energy that is looked at, so no onset is given. A clear window, in which it stays under 1 just above the plasmon, is looked for only where the plasmon lies under 5 eV.", "At 633 nm, by axis, ε is −13 + 40i along b, −11 + 32i at 56° from a and 4.1 + 37i at 27° from c. Depending on the polarisation, the reflectance runs from 62 to 70%, a contrast of 9 points by the unrounded values.", "The absorption of a small sphere of it in water has no strong, clear peak between 0.5 and 5 eV, but rises to 75 μm² per μm³ by 5 eV. The sphere's plasmon needs ε₁ near −3.5 and a small ε₂.", "From 0.45 eV to 2.15 eV, ε₁ is negative for one polarisation and positive for another. But to count as hyperbolic it has to be larger in size than ε₂ in both, and no such range is 0.05 eV wide. Within that stretch it comes nearest at 0.71 eV, where ε is −50 + 53i perpendicular to the bc plane and 29 + 32i along c."]}, "run_times": {"this_property": ["r²SCAN single point with independent-particle optics (7 atoms, 540 k-points, 88 bands, k·p interpolation between the k-points): 2.2 min on 4 vCPUs (Intel Xeon)."]}}